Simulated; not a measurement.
{"material": "amorphous Ti₀.₇Mg₀.₃O₁.₇ on Ge", "family": "amorphous insulators on silicon, germanium and other cubic channels", "design": {"channel": "Ge", "host": "Ti", "guest": "Mg", "share": 0.3, "nitrogen": 0}, "what": "one periodic stack of amorphous Ti₀.₇Mg₀.₃O₁.₇ and Ge(001), with two interfaces", "formula": "Mg15Ti35Ge88O101", "method": "A stack is periodic, with two abrupt interfaces on Ge(001), and has no native oxide, interlayer, hydrogen or fixed charge. The insulator has just enough extra anions to take the electrons of the faces' cut bonds. The insulator was melted and quenched between the faces by the learned potential PET-MAD, with every mass set to 25 u, under restraints that keep the channel whole, its back bonds free of anions, the anions apart and the film unpolarised. Then r²SCAN relaxed it for up to about eight steps at one k-point, with the channel's inner planes held, and lined up the two sides by the potentials at their atoms. The insulator's edges are medians over 6 cells of the glass alone, which PET-MAD quenched and r²SCAN relaxed. They are from PBE0 with 1/ε∞ of exact exchange, in one snapshot of PET-MAD's zero-point and 300 K vibrations. The channel's edges are HSE06's at r²SCAN's lattice, with the valence edge raised as spin–orbit coupling raises r²SCAN's. The code is our DFT code, but for the channel's lattice and spin–orbit shift and the glass's ε∞, which are VASP's.", "check_against_measurements": {"summary": "This method failed its check, against internal photoemission from one group on 12 channels and photoemission from seven groups on silicon. Between channels, a change in the insulator's conduction edge over the channel's valence edge was 0.68 eV off (root mean square), where 0.5 was allowed and predicting no change gives 0.70. A change of insulator was 0.69 eV off for electrons, against 0.64, and 0.87 for holes, against 0.92. Without silica, both were about twice as far off as predicting no change. Against internal photoemission, the conduction edges of insulators other than silica lay 0.5 eV too low on silicon, on average, and 0.5 eV too high on germanium. Barriers for holes were 0.7 eV too high on average, and Al₂O₃'s and HfO₂'s on silicon 0.9 to 2.3 eV too high. Nine of the alloy channels weren't compared, SiGe among them. The channel's gap, which the barrier for electrons subtracts, is unchecked, as are the density, the permittivity and the bonds.", "properties": {}}, "caveats": ["The potential feels no long-range field, and it sets where the ions near the interface end up, and so the interface's dipole. Melting eight pairs again in r²SCAN moved their mean barriers by up to 0.7 eV, and the standard errors leave that out.", "A stack has a gap if r²SCAN gives it over 0.3 eV at its one k-point. The others are averaged in, and the mean is unsound if they are the majority.", "By our own rule, a cell is partly crystallised if its cations' strongest Bragg peak is over half a perfect crystal's. Glassy ones have 0.15 to 0.4 of it, and some lie between.", "The hybrid's gaps of these glasses can miss those of real films by about 2 eV either way. Silica's is 9.9 eV against a measured 8.9 (Afanas'ev and Stesmans, 2000)."], "this_stack": {"electron_barrier_ev": 0.543, "hole_barrier_ev": 3.83, "r2scan_gap_at_one_k_point_ev": 0.335}, "mean_of_all_stacks": {"electron_barrier_ev": 1.511, "hole_barrier_ev": 2.858, "percent_with_a_gap": 100.0}, "partly_crystallised": false, "strongest_bragg_peak_of_the_cations": 0.233, "mean_atom_of_the_channel_faces": {"bonds_to_insulator_anions": 2.125, "bonds_to_insulator_cations": 0.062, "bonds_along_the_face": 0.0, "share_with_under_four_bonds": 0.0}, "largest_force_left_ev_angstrom": 0.09, "quench_ps": 14.7, "structure_from_learned_potential": {"lattice_angstrom": [[11.361, 0.0, 0.0], [0.0, 11.361, 0.0], [0.0, 0.0, 31.845]], "sites_fractional": [["Ge", 0.0102, 0.0318, 0.4435], ["Ge", 0.2385, 0.2194, 0.4534], ["Ge", 0.9831, 0.4687, 0.4406], ["Ge", 0.2757, 0.7846, 0.4475], ["Ge", 0.4941, 0.9756, 0.4366], ["Ge", 0.7755, 0.2626, 0.4505], ["Ge", 0.5259, 0.5248, 0.4506], ["Ge", 0.7275, 0.7416, 0.4467], ["Ge", 0.1343, 0.3609, 0.4028], ["Ge", 0.3738, 0.1255, 0.4023], ["Ge", 0.1241, 0.8814, 0.4035], ["Ge", 0.3767, 0.626, 0.4056], ["Ge", 0.6286, 0.3764, 0.4062], ["Ge", 0.8754, 0.1356, 0.3979], ["Ge", 0.6261, 0.8633, 0.3941], ["Ge", 0.8744, 0.6262, 0.4041], ["Ge", 0.0044, 0.2533, 0.355], ["Ge", 0.2499, 0.0015, 0.3572], ["Ge", 0.0007, 0.751, 0.3593], ["Ge", 0.2511, 0.4996, 0.36], ["Ge", 0.5022, 0.2529, 0.3597], ["Ge", 0.7519, 0.0012, 0.3564], ["Ge", 0.4936, 0.7416, 0.355], ["Ge", 0.7499, 0.5002, 0.3586], ["Ge", 0.125, 0.125, 0.3122], ["Ge", 0.375, 0.375, 0.3122], ["Ge", 0.125, 0.625, 0.3122], ["Ge", 0.375, 0.875, 0.3122], ["Ge", 0.625, 0.125, 0.3122], ["Ge", 0.875, 0.375, 0.3122], ["Ge", 0.625, 0.625, 0.3122], ["Ge", 0.875, 0.875, 0.3122], ["Ge", 0.0, 0.0, 0.2676], ["Ge", 0.25, 0.25, 0.2676], ["Ge", 0.0, 0.5, 0.2676], ["Ge", 0.25, 0.75, 0.2676], ["Ge", 0.5, 0.0, 0.2676], ["Ge", 0.75, 0.25, 0.2676], ["Ge", 0.5, 0.5, 0.2676], ["Ge", 0.75, 0.75, 0.2676], ["Ge", 0.125, 0.375, 0.223], ["Ge", 0.375, 0.125, 0.223], ["Ge", 0.125, 0.875, 0.223], ["Ge", 0.375, 0.625, 0.223], ["Ge", 0.625, 0.375, 0.223], ["Ge", 0.875, 0.125, 0.223], ["Ge", 0.625, 0.875, 0.223], ["Ge", 0.875, 0.625, 0.223], ["Ge", 0.0, 0.25, 0.1784], ["Ge", 0.25, 0.0, 0.1784], ["Ge", 0.0, 0.75, 0.1784], ["Ge", 0.25, 0.5, 0.1784], ["Ge", 0.5, 0.25, 0.1784], ["Ge", 0.75, 0.0, 0.1784], ["Ge", 0.5, 0.75, 0.1784], ["Ge", 0.75, 0.5, 0.1784], ["Ge", 0.125, 0.125, 0.1338], ["Ge", 0.375, 0.375, 0.1338], ["Ge", 0.125, 0.625, 0.1338], ["Ge", 0.375, 0.875, 0.1338], ["Ge", 0.625, 0.125, 0.1338], ["Ge", 0.875, 0.375, 0.1338], ["Ge", 0.625, 0.625, 0.1338], ["Ge", 0.875, 0.875, 0.1338], ["Ge", 0.0, 0.0012, 0.087], ["Ge", 0.2553, 0.2446, 0.0887], ["Ge", 0.0053, 0.4936, 0.0913], ["Ge", 0.2441, 0.7577, 0.0896], ["Ge", 0.5072, 0.9927, 0.0894], ["Ge", 0.7448, 0.2587, 0.0878], ["Ge", 0.5037, 0.4986, 0.0874], ["Ge", 0.756, 0.7447, 0.0867], ["Ge", 0.1258, 0.3685, 0.0468], ["Ge", 0.388, 0.1221, 0.046], ["Ge", 0.122, 0.8744, 0.0395], ["Ge", 0.3825, 0.641, 0.0497], ["Ge", 0.6241, 0.3794, 0.0367], ["Ge", 0.8841, 0.1451, 0.0462], ["Ge", 0.6239, 0.8647, 0.0419], ["Ge", 0.8862, 0.6117, 0.0448], ["Ge", 0.9798, 0.2904, 0.9914], ["Ge", 0.2695, 0.9956, 0.001], ["Ge", 0.0392, 0.7031, 0.9965], ["Ge", 0.2528, 0.5131, 0.0126], ["Ge", 0.528, 0.2092, 0.9934], ["Ge", 0.7464, 0.0192, 0.0095], ["Ge", 0.4645, 0.7735, 0.9952], ["Ge", 0.7602, 0.5071, 0.9918], ["O", 0.2885, 0.0744, 0.7116], ["O", 0.3831, 0.3845, 0.823], ["Ti", 0.1564, 0.5428, 0.7526], ["O", 0.974, 0.9491, 0.8879], ["Ti", 0.5312, 0.7502, 0.697], ["O", 0.0219, 0.3105, 0.8529], ["O", 0.9027, 0.9986, 0.4821], ["Ti", 0.2082, 0.7515, 0.5533], ["O", 0.1982, 0.9055, 0.6619], ["O", 0.2677, 0.6035, 0.7164], ["O", 0.6443, 0.7286, 0.7986], ["O", 0.1411, 0.6892, 0.648], ["Ti", 0.869, 0.0932, 0.6362], ["O", 0.1052, 0.8515, 0.5797], ["O", 0.8818, 0.227, 0.6717], ["O", 0.596, 0.3485, 0.867], ["O", 0.168, 0.5385, 0.889], ["O", 0.5908, 0.793, 0.5662], ["Ti", 0.6473, 0.9183, 0.5995], ["O", 0.989, 0.7278, 0.9444], ["Ti", 0.1463, 0.0656, 0.6835], ["O", 0.8362, 0.7208, 0.7632], ["O", 0.567, 0.9586, 0.7787], ["O", 0.6653, 0.1987, 0.6451], ["O", 0.2616, 0.2974, 0.8992], ["O", 0.2189, 0.2003, 0.7959], ["Ti", 0.0731, 0.2823, 0.8044], ["Mg", 0.8319, 0.7905, 0.9496], ["O", 0.8626, 0.1821, 0.5902], ["Ti", 0.405, 0.9995, 0.7398], ["O", 0.4354, 0.5881, 0.8509], ["Ti", 0.5323, 0.4391, 0.7254], ["O", 0.5275, 0.075, 0.7088], ["O", 0.7927, 0.6376, 0.683], ["O", 0.7498, 0.8239, 0.4945], ["O", 0.6706, 0.8268, 0.7152], ["O", 0.9611, 0.1842, 0.9457], ["Mg", 0.7104, 0.1965, 0.5592], ["O", 0.1329, 0.8671, 0.8293], ["Ti", 0.5177, 0.1275, 0.6544], ["Mg", 0.9528, 0.3405, 0.9069], ["O", 0.3919, 0.8819, 0.4631], ["O", 0.7781, 0.0353, 0.7531], ["O", 0.0288, 0.4264, 0.5763], ["Mg", 0.1911, 0.0439, 0.8266], ["O", 0.7258, 0.2166, 0.8077], ["Ti", 0.2367, 0.8031, 0.7887], ["O", 0.3166, 0.0687, 0.8695], ["O", 0.4855, 0.7016, 0.9491], ["Mg", 0.4421, 0.3287, 0.5245], ["O", 0.1562, 0.6065, 0.9823], ["O", 0.4539, 0.159, 0.7827], ["O", 0.195, 0.6441, 0.7983], ["Ti", 0.7045, 0.8886, 0.7692], ["Mg", 0.7488, 0.7184, 0.5468], ["O", 0.355, 0.7378, 0.573], ["Ti", 0.3518, 0.2778, 0.782], ["O", 0.9439, 0.8212, 0.6755], ["O", 0.1277, 0.2222, 0.6715], ["O", 0.748, 0.1858, 0.4982], ["Ti", 0.49, 0.7049, 0.6017], ["Ti", 0.3204, 0.1563, 0.9167], ["O", 0.2093, 0.7584, 0.4968], ["O", 0.7489, 0.6605, 0.9749], ["O", 0.5205, 0.8623, 0.8592], ["Ti", 0.7315, 0.318, 0.6779], ["O", 0.5236, 0.0057, 0.6142], ["O", 0.0228, 0.0997, 0.8137], ["O", 0.8445, 0.9564, 0.9683], ["O", 0.3998, 0.7051, 0.6549], ["O", 0.3696, 0.8915, 0.9796], ["O", 0.6679, 0.483, 0.9413], ["Mg", 0.0133, 0.6218, 0.8948], ["O", 0.0158, 0.0207, 0.6376], ["Ti", 0.9001, 0.0487, 0.9239], ["Ti", 0.5051, 0.727, 0.8295], ["O", 0.7109, 0.012, 0.5556], ["Ti", 0.603, 0.4146, 0.609], ["Ti", 0.0687, 0.8546, 0.6352], ["Mg", 0.6321, 0.6603, 0.928], ["Mg", 0.7929, 0.343, 0.7716], ["Mg", 0.262, 0.522, 0.838], ["O", 0.7989, 0.7778, 0.6041], ["O", 0.1294, 0.6161, 0.5674], ["O", 0.3943, 0.7546, 0.7932], ["Mg", 0.2819, 0.3258, 0.6758], ["O", 0.6703, 0.5717, 0.8564], ["O", 0.8618, 0.3876, 0.9755], ["O", 0.6081, 0.0182, 0.4717], ["O", 0.5475, 0.5577, 0.5929], ["O", 0.3199, 0.4433, 0.9689], ["O", 0.6009, 0.7811, 0.6437], ["O", 0.5836, 0.4126, 0.6684], ["Mg", 0.4462, 0.0128, 0.8318], ["O", 0.5332, 0.5993, 0.7173], ["O", 0.775, 0.9021, 0.8288], ["O", 0.4739, 0.4678, 0.4961], ["O", 0.1436, 0.397, 0.7192], ["O", 0.8798, 0.3725, 0.4664], ["O", 0.7618, 0.9699, 0.6425], ["O", 0.0165, 0.6069, 0.7319], ["Mg", 0.6254, 0.1356, 0.7608], ["Ti", 0.738, 0.4473, 0.8927], ["O", 0.6479, 0.1115, 0.9807], ["Ti", 0.1189, 0.5206, 0.6219], ["O", 0.5814, 0.4494, 0.781], ["O", 0.457, 0.1969, 0.9442], ["O", 0.7938, 0.2931, 0.8915], ["Ti", 0.9382, 0.0712, 0.7669], ["O", 0.2455, 0.4501, 0.6328], ["O", 0.8845, 0.5059, 0.8936], ["Ti", 0.8579, 0.578, 0.7297], ["Ti", 0.7878, 0.7882, 0.6593], ["O", 0.3158, 0.9636, 0.7893], ["O", 0.1721, 0.8072, 0.7366], ["O", 0.1199, 0.1217, 0.4675], ["O", 0.0651, 0.5204, 0.4836], ["Ti", 0.9674, 0.8711, 0.8367], ["O", 0.4073, 0.8494, 0.7144], ["O", 0.7582, 0.4023, 0.6194], ["O", 0.5715, 0.3075, 0.5671], ["O", 0.0745, 0.3729, 0.9504], ["O", 0.8478, 0.4159, 0.7132], ["O", 0.9541, 0.907, 0.7795], ["O", 0.3897, 0.3619, 0.7296], ["O", 0.6323, 0.6326, 0.4683], ["O", 0.925, 0.7148, 0.8458], ["O", 0.8183, 0.5128, 0.7879], ["O", 0.8694, 0.603, 0.5366], ["O", 0.7694, 0.0674, 0.8931], ["Ti", 0.5276, 0.4595, 0.8343], ["Ti", 0.6736, 0.9316, 0.8724], ["O", 0.5803, 0.079, 0.8613], ["O", 0.2287, 0.0828, 0.9569], ["O", 0.4049, 0.2275, 0.6476], ["Mg", 0.9952, 0.794, 0.7352], ["Ti", 0.209, 0.425, 0.9273], ["Ti", 0.2618, 0.7376, 0.6856], ["Ti", 0.6842, 0.2029, 0.8613], ["Ti", 0.7473, 0.9979, 0.4991], ["Mg", 0.9184, 0.3411, 0.6097], ["O", 0.6588, 0.2945, 0.7289], ["O", 0.3143, 0.2532, 0.498], ["O", 0.9568, 0.2611, 0.7594], ["O", 0.0368, 0.048, 0.7225], ["Ti", 0.0073, 0.5399, 0.5364], ["O", 0.0068, 0.4345, 0.6544], ["O", 0.1593, 0.4272, 0.7957], ["Ti", 0.7883, 0.6501, 0.8153], ["Ti", 0.0132, 0.3302, 0.6991], ["O", 0.7095, 0.8143, 0.9078]]}, "structure_after_r2scan": {"lattice_angstrom": [[11.361, 0.0, 0.0], [0.0, 11.361, 0.0], [0.0, 0.0, 31.845]], "sites_fractional": [["Ge", 0.0103, 0.0318, 0.4424], ["Ge", 0.2349, 0.2181, 0.452], ["Ge", 0.98, 0.4693, 0.439], ["Ge", 0.2745, 0.7858, 0.446], ["Ge", 0.4903, 0.973, 0.4362], ["Ge", 0.7761, 0.2643, 0.4489], ["Ge", 0.5273, 0.5258, 0.4519], ["Ge", 0.7247, 0.7395, 0.445], ["Ge", 0.1324, 0.3621, 0.4028], ["Ge", 0.3731, 0.1253, 0.4024], ["Ge", 0.1232, 0.8812, 0.403], ["Ge", 0.377, 0.6252, 0.4068], ["Ge", 0.6274, 0.3781, 0.4067], ["Ge", 0.8758, 0.1354, 0.3976], ["Ge", 0.623, 0.8633, 0.3936], ["Ge", 0.8734, 0.6267, 0.4035], ["Ge", 0.0045, 0.2536, 0.3544], ["Ge", 0.2498, 0.0014, 0.3566], ["Ge", 0.0004, 0.7508, 0.3582], ["Ge", 0.2513, 0.4996, 0.3593], ["Ge", 0.5016, 0.253, 0.3591], ["Ge", 0.7516, 0.0009, 0.3559], ["Ge", 0.4917, 0.7397, 0.3545], ["Ge", 0.7489, 0.5001, 0.358], ["Ge", 0.125, 0.125, 0.3122], ["Ge", 0.375, 0.375, 0.3122], ["Ge", 0.125, 0.625, 0.3122], ["Ge", 0.375, 0.875, 0.3122], ["Ge", 0.625, 0.125, 0.3122], ["Ge", 0.875, 0.375, 0.3122], ["Ge", 0.625, 0.625, 0.3122], ["Ge", 0.875, 0.875, 0.3122], ["Ge", 0.0, 0.0, 0.2676], ["Ge", 0.25, 0.25, 0.2676], ["Ge", 0.0, 0.5, 0.2676], ["Ge", 0.25, 0.75, 0.2676], ["Ge", 0.5, 0.0, 0.2676], ["Ge", 0.75, 0.25, 0.2676], ["Ge", 0.5, 0.5, 0.2676], ["Ge", 0.75, 0.75, 0.2676], ["Ge", 0.125, 0.375, 0.223], ["Ge", 0.375, 0.125, 0.223], ["Ge", 0.125, 0.875, 0.223], ["Ge", 0.375, 0.625, 0.223], ["Ge", 0.625, 0.375, 0.223], ["Ge", 0.875, 0.125, 0.223], ["Ge", 0.625, 0.875, 0.223], ["Ge", 0.875, 0.625, 0.223], ["Ge", 0.0, 0.25, 0.1784], ["Ge", 0.25, 0.0, 0.1784], ["Ge", 0.0, 0.75, 0.1784], ["Ge", 0.25, 0.5, 0.1784], ["Ge", 0.5, 0.25, 0.1784], ["Ge", 0.75, 0.0, 0.1784], ["Ge", 0.5, 0.75, 0.1784], ["Ge", 0.75, 0.5, 0.1784], ["Ge", 0.125, 0.125, 0.1338], ["Ge", 0.375, 0.375, 0.1338], ["Ge", 0.125, 0.625, 0.1338], ["Ge", 0.375, 0.875, 0.1338], ["Ge", 0.625, 0.125, 0.1338], ["Ge", 0.875, 0.375, 0.1338], ["Ge", 0.625, 0.625, 0.1338], ["Ge", 0.875, 0.875, 0.1338], ["Ge", 0.9987, 0.0023, 0.0874], ["Ge", 0.2522, 0.2473, 0.0892], ["Ge", 0.0031, 0.4958, 0.0912], ["Ge", 0.2424, 0.7575, 0.0897], ["Ge", 0.5056, 0.9937, 0.0894], ["Ge", 0.7434, 0.2596, 0.0874], ["Ge", 0.5013, 0.4989, 0.0878], ["Ge", 0.7544, 0.7451, 0.0873], ["Ge", 0.1213, 0.3686, 0.0461], ["Ge", 0.3818, 0.122, 0.0467], ["Ge", 0.1178, 0.8743, 0.0396], ["Ge", 0.3772, 0.6376, 0.0493], ["Ge", 0.618, 0.3789, 0.0361], ["Ge", 0.8808, 0.1426, 0.0454], ["Ge", 0.6204, 0.8626, 0.0417], ["Ge", 0.8798, 0.6108, 0.0448], ["Ge", 0.9734, 0.288, 0.9921], ["Ge", 0.2666, 0.9931, 0.0026], ["Ge", 0.0292, 0.7056, 0.9978], ["Ge", 0.2436, 0.5144, 0.0119], ["Ge", 0.5196, 0.2073, 0.9944], ["Ge", 0.7388, 0.0201, 0.0106], ["Ge", 0.4594, 0.7718, 0.9965], ["Ge", 0.7543, 0.504, 0.9933], ["O", 0.2727, 0.0722, 0.71], ["O", 0.3705, 0.3782, 0.8227], ["Ti", 0.1454, 0.5402, 0.7501], ["O", 0.9629, 0.9429, 0.886], ["Ti", 0.5166, 0.748, 0.6949], ["O", 0.0121, 0.3092, 0.8517], ["O", 0.9014, 0.9982, 0.4812], ["Ti", 0.194, 0.7513, 0.5506], ["O", 0.1815, 0.9035, 0.6608], ["O", 0.2555, 0.6027, 0.7142], ["O", 0.6325, 0.7241, 0.7965], ["O", 0.1279, 0.6876, 0.6458], ["Ti", 0.8491, 0.0926, 0.6345], ["O", 0.0931, 0.8531, 0.5777], ["O", 0.8737, 0.2262, 0.6694], ["O", 0.5844, 0.3442, 0.8658], ["O", 0.157, 0.5321, 0.8881], ["O", 0.5747, 0.7913, 0.5634], ["Ti", 0.638, 0.9161, 0.5955], ["O", 0.9767, 0.726, 0.9453], ["Ti", 0.1303, 0.0642, 0.6811], ["O", 0.8243, 0.7179, 0.7608], ["O", 0.5551, 0.9561, 0.7773], ["O", 0.6639, 0.1861, 0.647], ["O", 0.2516, 0.2877, 0.8989], ["O", 0.2078, 0.1954, 0.7955], ["Ti", 0.0619, 0.2785, 0.8032], ["Mg", 0.8195, 0.7881, 0.9509], ["O", 0.8489, 0.18, 0.5885], ["Ti", 0.3896, 0.9989, 0.738], ["O", 0.4254, 0.5837, 0.8496], ["Ti", 0.5195, 0.4349, 0.7231], ["O", 0.5137, 0.0728, 0.7071], ["O", 0.7764, 0.6322, 0.6809], ["O", 0.75, 0.8229, 0.4928], ["O", 0.6553, 0.8233, 0.714], ["O", 0.9501, 0.1784, 0.9441], ["Mg", 0.7011, 0.194, 0.5549], ["O", 0.1215, 0.8621, 0.8273], ["Ti", 0.5096, 0.1239, 0.6526], ["Mg", 0.9421, 0.3334, 0.9069], ["O", 0.3883, 0.882, 0.4642], ["O", 0.7659, 0.0332, 0.7518], ["O", 0.021, 0.4221, 0.5744], ["Mg", 0.1816, 0.0397, 0.8266], ["O", 0.7134, 0.215, 0.806], ["Ti", 0.2245, 0.7996, 0.7867], ["O", 0.3089, 0.0619, 0.8692], ["O", 0.4755, 0.6985, 0.9503], ["Mg", 0.4352, 0.3293, 0.5233], ["O", 0.1447, 0.6087, 0.9836], ["O", 0.4405, 0.1566, 0.7807], ["O", 0.1836, 0.6389, 0.7961], ["Ti", 0.6915, 0.8866, 0.767], ["Mg", 0.7251, 0.7066, 0.5402], ["O", 0.339, 0.7329, 0.5717], ["Ti", 0.3382, 0.2756, 0.7804], ["O", 0.9296, 0.8135, 0.6721], ["O", 0.1151, 0.2209, 0.6691], ["O", 0.7444, 0.1858, 0.4962], ["Ti", 0.4769, 0.705, 0.5995], ["Ti", 0.3145, 0.1489, 0.9171], ["O", 0.2004, 0.7602, 0.4951], ["O", 0.7376, 0.6572, 0.9757], ["O", 0.5111, 0.8562, 0.8573], ["Ti", 0.7225, 0.3167, 0.6761], ["O", 0.515, 0.0018, 0.6131], ["O", 0.0116, 0.0967, 0.8129], ["O", 0.8332, 0.956, 0.9674], ["O", 0.3859, 0.7083, 0.6527], ["O", 0.3693, 0.8929, 0.9811], ["O", 0.6624, 0.4802, 0.94], ["Mg", 0.0036, 0.6169, 0.8967], ["O", 0.9979, 0.0196, 0.6372], ["Ti", 0.8895, 0.0443, 0.923], ["Ti", 0.4943, 0.722, 0.8274], ["O", 0.7035, 0.0107, 0.5541], ["Ti", 0.596, 0.4158, 0.6069], ["Ti", 0.0529, 0.8547, 0.6325], ["Mg", 0.6215, 0.6558, 0.9297], ["Mg", 0.7827, 0.3392, 0.7693], ["Mg", 0.2483, 0.5176, 0.8364], ["O", 0.7814, 0.7696, 0.5996], ["O", 0.1109, 0.6177, 0.5654], ["O", 0.3818, 0.75, 0.7917], ["Mg", 0.2697, 0.3234, 0.6727], ["O", 0.6625, 0.5656, 0.8535], ["O", 0.8545, 0.3832, 0.976], ["O", 0.605, 0.0144, 0.4717], ["O", 0.5401, 0.5592, 0.5917], ["O", 0.3071, 0.4443, 0.9671], ["O", 0.5884, 0.7764, 0.6418], ["O", 0.5704, 0.4028, 0.6652], ["Mg", 0.4358, 0.0079, 0.8306], ["O", 0.5196, 0.5948, 0.7137], ["O", 0.763, 0.8938, 0.8273], ["O", 0.4773, 0.4708, 0.4984], ["O", 0.1339, 0.3941, 0.7168], ["O", 0.8791, 0.3738, 0.4665], ["O", 0.7502, 0.9609, 0.64], ["O", 0.0044, 0.6038, 0.7301], ["Mg", 0.6123, 0.1344, 0.7588], ["Ti", 0.7288, 0.4437, 0.8914], ["O", 0.6407, 0.1119, 0.9818], ["Ti", 0.1072, 0.5196, 0.6187], ["O", 0.5644, 0.4491, 0.779], ["O", 0.4497, 0.1949, 0.9443], ["O", 0.7826, 0.2883, 0.8901], ["Ti", 0.9268, 0.0675, 0.7662], ["O", 0.2342, 0.4496, 0.63], ["O", 0.8763, 0.5005, 0.8932], ["Ti", 0.8448, 0.5767, 0.7279], ["Ti", 0.7732, 0.7802, 0.6546], ["O", 0.3044, 0.9604, 0.7879], ["O", 0.1578, 0.8039, 0.735], ["O", 0.1181, 0.1206, 0.4677], ["O", 0.0578, 0.5251, 0.4829], ["Ti", 0.9547, 0.8656, 0.8356], ["O", 0.3938, 0.848, 0.7133], ["O", 0.7502, 0.3979, 0.6186], ["O", 0.5634, 0.3031, 0.5676], ["O", 0.066, 0.367, 0.95], ["O", 0.8376, 0.4118, 0.7113], ["O", 0.9423, 0.9046, 0.7779], ["O", 0.377, 0.3594, 0.7277], ["O", 0.6339, 0.6337, 0.4714], ["O", 0.9129, 0.7091, 0.8442], ["O", 0.8051, 0.51, 0.7849], ["O", 0.8521, 0.5926, 0.5363], ["O", 0.7603, 0.063, 0.8907], ["Ti", 0.5152, 0.4537, 0.8328], ["Ti", 0.6631, 0.9267, 0.8714], ["O", 0.5702, 0.0739, 0.86], ["O", 0.2242, 0.0779, 0.9574], ["O", 0.3955, 0.2229, 0.6465], ["Mg", 0.981, 0.7917, 0.7326], ["Ti", 0.1998, 0.4172, 0.926], ["Ti", 0.2469, 0.7367, 0.6829], ["Ti", 0.6736, 0.1988, 0.8598], ["Ti", 0.7462, 0.9949, 0.4968], ["Mg", 0.9105, 0.3366, 0.6074], ["O", 0.6462, 0.2956, 0.7273], ["O", 0.3088, 0.2538, 0.4972], ["O", 0.9461, 0.2589, 0.7583], ["O", 0.0262, 0.047, 0.7217], ["Ti", 0.9928, 0.5355, 0.5343], ["O", 0.9959, 0.4345, 0.6521], ["O", 0.1509, 0.4216, 0.7932], ["Ti", 0.7757, 0.6464, 0.8136], ["Ti", 0.002, 0.3302, 0.6968], ["O", 0.6992, 0.811, 0.9076]]}, "definitions": "The barrier for holes is the channel's valence edge less the insulator's, and that for electrons is the insulator's conduction edge less the channel's. By our own rule, the glass's valence edge passes over one filled level for every 20 anions, which in oxides usually puts it 0.2 to 0.7 eV under the highest, and with nitrogen can put it further. Its conduction edge passes over up to as many empty levels that are spread over fewer than ten atoms.", "run_times": ["r²SCAN and HSE06 on the channel's crystal in our DFT code (8 atoms): 44 s on 16 vCPUs (Intel Xeon).", "melt, quench and vibrations of the glass with PET-MAD, 6 runs (108 atoms): 1,388 to 2,891 s each on 4 vCPUs (AMD EPYC, Intel Xeon).", "r²SCAN relaxation of the glass in our DFT code, 6 runs (108 atoms): 123 to 564 s each on 16 vCPUs (AMD EPYC).", "levels of the glass in our DFT code, once with HSE06 and twice with dielectric-dependent PBE0, 6 runs (108 atoms): 455 to 733 s each on 16 vCPUs (AMD EPYC, Intel Xeon).", "melt and quench of the insulator on the channel with PET-MAD, 10 runs (239 atoms): 618 to 2,309 s each on 16 vCPUs (AMD EPYC, Intel Xeon).", "r²SCAN relaxation of the stack in our DFT code, 10 runs (239 atoms): 233 to 560 s each on 16 vCPUs (AMD EPYC, Intel Xeon)."]}